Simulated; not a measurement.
{"material": "amorphous Y₀.₉La₀.₁O₁.₅ on Si₃Ge", "family": "amorphous insulators on silicon, germanium and other cubic channels", "design": {"channel": "Si3Ge", "host": "Y", "guest": "La", "share": 0.1, "nitrogen": 0}, "what": "one cell of amorphous Y₀.₉La₀.₁O₁.₅", "formula": "La4Y36O60", "method": "Quenched from the melt with the learned potential PET-MAD, which also gave the vibrations, and relaxed with its cell in r²SCAN (our DFT code). The gap with vibrations is from one snapshot, so its difference from the gap at rest is noisy. A gap is at Γ. It passes over one filled level for every 20 anions, and up to as many empty ones that are spread over fewer than ten atoms. The optical permittivity is from r²SCAN in VASP.", "check_against_measurements": {"summary": "This method failed its check, against internal photoemission from one group on 12 channels and photoemission from seven groups on silicon. Between channels, a change in the insulator's conduction edge over the channel's valence edge was 0.68 eV off (root mean square), where 0.5 was allowed and predicting no change gives 0.70. A change of insulator was 0.69 eV off for electrons, against 0.64, and 0.87 for holes, against 0.92. Without silica, both were about twice as far off as predicting no change. Against internal photoemission, the conduction edges of insulators other than silica lay 0.5 eV too low on silicon, on average, and 0.5 eV too high on germanium. Barriers for holes were 0.7 eV too high on average, and Al₂O₃'s and HfO₂'s on silicon 0.9 to 2.3 eV too high. Nine of the alloy channels weren't compared, SiGe among them. The channel's gap, which the barrier for electrons subtracts, is unchecked, as are the density, the permittivity and the bonds.", "properties": {}}, "caveats": ["By our own rule, a cell is partly crystallised if its cations' strongest Bragg peak is over half a perfect crystal's. Glassy ones have 0.15 to 0.4 of it, and some lie between.", "The hybrid's gaps of these glasses can miss those of real films by about 2 eV either way. Silica's is 9.9 eV against a measured 8.9 (Afanas'ev and Stesmans, 2000)."], "quench_ps": 13.8, "partly_crystallised": false, "density_g_cm3": 5.052, "optical_permittivity_zz": 3.727, "gap_ev": {"r2scan": 3.902, "hse06": 4.894, "dielectric_dependent_pbe0": 5.786, "dielectric_dependent_pbe0_with_vibrations": 5.558}, "cations": {"La": {"anions_around": 6.75, "median_bond_angstrom": 2.488}, "Y": {"anions_around": 5.972, "median_bond_angstrom": 2.275}}, "largest_force_left_ev_angstrom": 0.043, "structure_from_learned_potential": {"lattice_angstrom": [[11.631, 0.0, 0.0], [0.0, 11.631, 0.0], [0.0, 0.0, 11.631]], "sites_fractional": [["O", 0.261, 0.9984, 0.3299], ["Y", 0.388, 0.5184, 0.8744], ["O", 0.9584, 0.6728, 0.394], ["O", 0.8888, 0.7803, 0.9556], ["Y", 0.8124, 0.6276, 0.0409], ["Y", 0.056, 0.6016, 0.2484], ["O", 0.4926, 0.7407, 0.2598], ["Y", 0.6799, 0.2557, 0.614], ["O", 0.7815, 0.4439, 0.9827], ["O", 0.4285, 0.7213, 0.5094], ["Y", 0.3376, 0.3965, 0.1831], ["O", 0.1376, 0.8841, 0.874], ["Y", 0.7704, 0.7672, 0.6096], ["O", 0.6471, 0.6262, 0.9467], ["O", 0.0624, 0.2744, 0.8993], ["Y", 0.6854, 0.4799, 0.8177], ["Y", 0.8804, 0.5235, 0.4937], ["Y", 0.9443, 0.2654, 0.6427], ["O", 0.6806, 0.2237, 0.0084], ["Y", 0.6407, 0.0275, 0.3774], ["O", 0.3269, 0.2679, 0.3435], ["O", 0.9832, 0.773, 0.178], ["Y", 0.732, 0.0195, 0.7952], ["La", 0.3116, 0.9302, 0.9524], ["O", 0.6683, 0.917, 0.9594], ["O", 0.6733, 0.6384, 0.7145], ["O", 0.4293, 0.6493, 0.7493], ["O", 0.8923, 0.0593, 0.8944], ["O", 0.1143, 0.5962, 0.8521], ["Y", 0.8943, 0.0315, 0.4877], ["Y", 0.3061, 0.5945, 0.4347], ["O", 0.7257, 0.6986, 0.1939], ["Y", 0.618, 0.3956, 0.0869], ["O", 0.5495, 0.1577, 0.51], ["O", 0.5282, 0.3979, 0.9029], ["O", 0.8026, 0.3332, 0.7634], ["O", 0.1818, 0.3218, 0.1161], ["O", 0.8107, 0.3458, 0.5127], ["O", 0.0224, 0.1834, 0.4663], ["Y", 0.1259, 0.8996, 0.2267], ["Y", 0.1227, 0.4454, 0.9763], ["Y", 0.0695, 0.7338, 0.9718], ["La", 0.8452, 0.296, 0.2904], ["O", 0.3788, 0.9497, 0.5405], ["O", 0.2203, 0.5084, 0.2896], ["O", 0.9787, 0.4471, 0.3362], ["Y", 0.421, 0.3229, 0.5067], ["O", 0.3208, 0.1915, 0.615], ["Y", 0.0891, 0.1685, 0.065], ["Y", 0.2237, 0.2313, 0.7776], ["O", 0.4575, 0.2593, 0.1121], ["O", 0.8183, 0.118, 0.6425], ["O", 0.4527, 0.787, 0.0152], ["O", 0.0313, 0.4179, 0.5826], ["O", 0.159, 0.9052, 0.6276], ["O", 0.253, 0.4134, 0.8041], ["O", 0.7509, 0.8948, 0.4534], ["Y", 0.8583, 0.944, 0.0489], ["Y", 0.8506, 0.2676, 0.9453], ["O", 0.3578, 0.1262, 0.8508], ["O", 0.7472, 0.9386, 0.2089], ["O", 0.5585, 0.403, 0.6431], ["La", 0.1333, 0.3472, 0.4095], ["O", 0.4857, 0.5166, 0.1627], ["O", 0.9327, 0.649, 0.6238], ["Y", 0.5979, 0.8474, 0.1339], ["O", 0.2892, 0.5299, 0.0332], ["Y", 0.6044, 0.5832, 0.3034], ["Y", 0.0252, 0.9756, 0.7636], ["O", 0.4745, 0.4954, 0.4248], ["Y", 0.1414, 0.5281, 0.6809], ["O", 0.2534, 0.0633, 0.0925], ["O", 0.0858, 0.1368, 0.6921], ["O", 0.0139, 0.009, 0.1276], ["Y", 0.0441, 0.777, 0.5366], ["O", 0.7804, 0.1335, 0.3777], ["O", 0.0052, 0.5627, 0.0698], ["Y", 0.8456, 0.8022, 0.3066], ["O", 0.5972, 0.1455, 0.7665], ["Y", 0.327, 0.7982, 0.6532], ["O", 0.1979, 0.6701, 0.5765], ["O", 0.6564, 0.8795, 0.7075], ["O", 0.2142, 0.7933, 0.0834], ["O", 0.2658, 0.4365, 0.5381], ["O", 0.9164, 0.8937, 0.6363], ["Y", 0.3911, 0.8593, 0.3723], ["Y", 0.4529, 0.0597, 0.6747], ["Y", 0.5461, 0.5855, 0.5869], ["Y", 0.3552, 0.6796, 0.1398], ["O", 0.4991, 0.9843, 0.2539], ["La", 0.196, 0.0597, 0.5113], ["O", 0.9276, 0.2494, 0.1164], ["O", 0.0143, 0.9131, 0.3967], ["O", 0.7061, 0.432, 0.2453], ["O", 0.2472, 0.7447, 0.3153], ["Y", 0.3676, 0.1204, 0.2235], ["Y", 0.5138, 0.2104, 0.9289], ["O", 0.7051, 0.6272, 0.4717], ["Y", 0.5734, 0.7723, 0.845], ["O", 0.4209, 0.8986, 0.7818]]}, "structure_after_r2scan": {"lattice_angstrom": [[11.601, 0.396, 0.584], [0.396, 11.575, 0.198], [0.584, 0.198, 11.589]], "sites_fractional": [["O", 0.2605, 0.9995, 0.3165], ["Y", 0.403, 0.4834, 0.8217], ["O", 0.9479, 0.6915, 0.4082], ["O", 0.9053, 0.8181, 0.967], ["Y", 0.832, 0.6328, 0.0144], ["Y", 0.0634, 0.6208, 0.2584], ["O", 0.4739, 0.7306, 0.2494], ["Y", 0.6596, 0.2613, 0.628], ["O", 0.7942, 0.4419, 0.9823], ["O", 0.4258, 0.7177, 0.512], ["Y", 0.335, 0.393, 0.1703], ["O", 0.1693, 0.8492, 0.8514], ["Y", 0.7897, 0.776, 0.6289], ["O", 0.7014, 0.6634, 0.8955], ["O", 0.0691, 0.2757, 0.9258], ["Y", 0.711, 0.4901, 0.818], ["Y", 0.8704, 0.5327, 0.5079], ["Y", 0.9313, 0.2588, 0.6314], ["O", 0.6837, 0.2024, 0.9781], ["Y", 0.6435, 0.0292, 0.3794], ["O", 0.3299, 0.2709, 0.3406], ["O", 0.9699, 0.8096, 0.1979], ["Y", 0.7259, 0.0342, 0.8182], ["La", 0.3005, 0.9338, 0.9586], ["O", 0.5846, 0.9752, 0.9698], ["O", 0.7178, 0.5957, 0.6512], ["O", 0.4571, 0.6495, 0.7488], ["O", 0.8912, 0.0572, 0.8977], ["O", 0.0513, 0.5939, 0.8712], ["Y", 0.8859, 0.0304, 0.4917], ["Y", 0.3077, 0.5964, 0.4414], ["O", 0.7176, 0.6951, 0.1651], ["Y", 0.6205, 0.366, 0.0722], ["O", 0.5519, 0.166, 0.5148], ["O", 0.5529, 0.4216, 0.9013], ["O", 0.8054, 0.3247, 0.7694], ["O", 0.1627, 0.3313, 0.147], ["O", 0.7941, 0.3541, 0.5137], ["O", 0.0149, 0.1918, 0.458], ["Y", 0.1283, 0.8933, 0.2463], ["Y", 0.1239, 0.4528, 0.9814], ["Y", 0.0755, 0.742, 0.9864], ["La", 0.8527, 0.3017, 0.302], ["O", 0.3822, 0.9537, 0.5379], ["O", 0.2373, 0.5294, 0.2821], ["O", 0.9778, 0.4639, 0.3426], ["Y", 0.415, 0.3248, 0.4997], ["O", 0.3077, 0.1937, 0.6042], ["Y", 0.1123, 0.1734, 0.0778], ["Y", 0.2039, 0.2374, 0.7681], ["O", 0.469, 0.2541, 0.1148], ["O", 0.8007, 0.121, 0.6455], ["O", 0.4514, 0.7871, 0.013], ["O", 0.0177, 0.4155, 0.5897], ["O", 0.1595, 0.9057, 0.6223], ["O", 0.2297, 0.4193, 0.7992], ["O", 0.7517, 0.8943, 0.4649], ["Y", 0.8948, 0.9719, 0.0842], ["Y", 0.8644, 0.2507, 0.9438], ["O", 0.3355, 0.1284, 0.8411], ["O", 0.7374, 0.9333, 0.2118], ["O", 0.5118, 0.4072, 0.6495], ["La", 0.1334, 0.3569, 0.4072], ["O", 0.4881, 0.5015, 0.1522], ["O", 0.9518, 0.6508, 0.632], ["Y", 0.5908, 0.856, 0.1304], ["O", 0.299, 0.5132, 0.0076], ["Y", 0.6044, 0.5662, 0.2777], ["Y", 0.0276, 0.9576, 0.7736], ["O", 0.4819, 0.4946, 0.4222], ["Y", 0.1008, 0.5379, 0.6925], ["O", 0.3124, 0.0928, 0.0747], ["O", 0.0715, 0.1333, 0.7007], ["O", 0.0907, 0.9849, 0.0741], ["Y", 0.0638, 0.7813, 0.5275], ["O", 0.7856, 0.129, 0.3681], ["O", 0.0084, 0.581, 0.095], ["Y", 0.8065, 0.7742, 0.3118], ["O", 0.5756, 0.1457, 0.768], ["Y", 0.3183, 0.8001, 0.667], ["O", 0.2039, 0.6664, 0.6049], ["O", 0.6733, 0.8823, 0.7368], ["O", 0.2056, 0.7591, 0.1142], ["O", 0.2531, 0.4376, 0.5276], ["O", 0.9235, 0.897, 0.643], ["Y", 0.3858, 0.8545, 0.3778], ["Y", 0.4431, 0.0651, 0.6714], ["Y", 0.5581, 0.5835, 0.5661], ["Y", 0.368, 0.6566, 0.1204], ["O", 0.5055, 0.976, 0.272], ["La", 0.1882, 0.0639, 0.5089], ["O", 0.9226, 0.1803, 0.1211], ["O", 0.0391, 0.9418, 0.4138], ["O", 0.701, 0.4007, 0.2319], ["O", 0.2118, 0.7586, 0.369], ["Y", 0.3815, 0.1191, 0.2333], ["Y", 0.498, 0.1517, 0.9526], ["O", 0.7056, 0.6284, 0.4175], ["Y", 0.5543, 0.7785, 0.8436], ["O", 0.4137, 0.9008, 0.7793]]}, "run_times": ["r²SCAN and HSE06 on the channel's crystal in our DFT code (8 atoms): 120 s on 16 vCPUs (Intel Xeon).", "melt, quench and vibrations of the glass with PET-MAD, 6 runs (100 atoms): 885 to 1,551 s each on 4 vCPUs (AMD EPYC, Intel Xeon).", "r²SCAN relaxation of the glass in our DFT code, 6 runs (100 atoms): 104 to 495 s each on 16 vCPUs (AMD EPYC, Intel Xeon).", "levels of the glass in our DFT code, once with HSE06 and twice with dielectric-dependent PBE0, 6 runs (100 atoms): 211 to 516 s each on 16 vCPUs (AMD EPYC, Intel Xeon).", "melt and quench of the insulator on the channel with PET-MAD, 10 runs (214 atoms): 561 to 1,478 s each on 16 vCPUs (AMD EPYC, Intel Xeon).", "r²SCAN relaxation of the stack in our DFT code, 10 runs (214 atoms): 145 to 557 s each on 16 vCPUs (AMD EPYC, Intel Xeon)."]}